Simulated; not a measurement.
{"formula": "ZrNb3O6", "space_group": "R-3", "property": "band gap under pressure", "method": {"name": "r²SCAN, from cells of slightly less and more volume with the shape and atoms relaxed, at 0 K", "program": "dft", "known_error": "In our tests of r²SCAN on nine mostly stiff crystals without moments, the gap's dE/d ln V was on average 1.0 eV from the measured one and its dE/dP 7 meV per GPa, though a soft crystal's error per GPa can be many times that."}, "notes": ["The remaining notes are on the crystal's structure and ground state.", "The gap in r²SCAN is typically 20 to 30% too narrow, by our tests."], "caution": "Some of these results are doubtful; see the notes after them.", "values": {"gap_slope_with_pressure_meV_per_GPa": -9.9, "gap_slope_with_log_volume_eV": 1.46, "least_direct_gap_slope_with_log_volume_eV": null, "hydrostatic_bulk_modulus_GPa": 147}, "structure": {"cell": {"a": 8.179, "c": 14.559}, "sites": [["Zr", "6c", 0, 0, 0.2232], ["Nb", "18f", 0.0217, 0.2094, 0.4224], ["O", "18f", 0.0219, 0.2042, 0.6722], ["O", "18f", 0.0799, 0.503, 0.8302]], "relaxed_in": "r²SCAN", "starting_structure": "a guess, made by putting other elements into another crystal's structure, and relaxing or resizing it with learned potentials"}, "ground_state": {"method": "r²SCAN", "program": "dft", "energy_above_hull_meV_per_atom": 0, "band_gap_eV": 1.22, "magnetic_order": "none"}, "notes_on_the_results": {"notes": ["With 2% less and more volume (steps of 0.02 in ln V), and the shape and atoms relaxed, the pressure changes by +3.07 and −2.81 GPa, which is a bulk modulus of 147 GPa. Each 1% of volume changes a by 0.32% and c by 0.37%.", "The r²SCAN gap changes by −28 meV when squeezed and by +30 meV when stretched, so dE/d ln V is 1.46 eV and dE/dP is −9.9 meV per GPa.", "The least direct gap changes by −25 meV when squeezed and by +2 meV when stretched. Those make no single slope. The squeezed side alone gives a dE/d ln V of 1.25 eV and the stretched side 0.11, and neither counts as a result."]}, "run_times": {"this_property": ["r²SCAN relaxation in a fixed cell, 5 runs (20 atoms, 162 k-points): from 10 s (2 steps) to 20 s (6 steps) on 16 vCPUs (AMD EPYC), summing to 76 s.", "r²SCAN single point with band energies, 3 runs (20 atoms, 50 k-points, bands at 41 k-points): 6 to 7 s each on 16 vCPUs (AMD EPYC), summing to 20 s.", "Together these used 26 vCPU-minutes."]}}